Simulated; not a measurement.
{"material": "amorphous SiO₂/largely crystalline HfO₂ with an oxide layer of 50% Cs and 50% Hg", "family": "dipole layers between amorphous silica and largely crystalline hafnia", "design": {"dopant": "Hg", "codopant": "Cs", "share": 50}, "added_cations_1e14_per_cm2": {"Cs": 3.63, "Hg": 3.63}, "method": "Learned potentials made this structure. NEP89 quenched the two films, and PET-MAD relaxed them, and then, with every mass set to 25 u, melted the middle of the stack at 5000 K, held it at 3200 K for 4.5 ps, cooled it to 1400 K in 9 ps and then to 100 K, and relaxed it. r²SCAN at 500 eV (PAW, Γ point, dipole correction) then relaxed it for up to 12 steps, towards 0.12 eV/Å. Atoms tagged 0 stayed where the potentials put them, and those tagged 2 moved as one body. The undoped stacks' and crystalline oxides' values were calculated beforehand in the DFT code, with the same PAW files. A threshold shift is the vacuum step of a blank, which is the same stack with a layer of HfO₂, less this stack's.", "check_against_measurements": "This method missed its check: for six elements, differences between mean shifts were 0.32 V off, where 0.25 was allowed and predicting no change gives 0.44. That supports a large change's direction, and not its size. The other quantities are unchecked. No measured shift was compared for Cs. No measured shift was compared for Hg.", "limits": "There is no silicon channel, gate metal or fixed charge, and the layer was put at the interface by hand. The potentials have no explicit long-range electrostatics. PET-MAD's energies favour large dipoles more than r²SCAN's do, so it probably exaggerates differences between layers. The slab's free faces can set its gap. The melt's height is fixed by an assumed volume for each oxide, which the added thickness mostly repeats.", "note": "This is one small glass. Its step scatters from glass to glass by 0.6 to 1.2 V, depending on the layer, so only the mean of many is a prediction. A state's shares are as the DFT code divides it among the atoms, and another division would give other shares.", "zero_of_the_shifts": "The blank only adds HfO₂ to HfO₂, which should shift nothing, yet its vacuum step lies 0.26 ± 0.05 V from that of the stack with no layer, for an unknown cause. So the zero of these shifts is unsure by about that much, and those from the blank were mostly more negative than the measured ones.", "threshold_shift_of_all_cells_V": {"mean": -1.656, "standard_error": 0.107, "cells": 99, "mean_from_the_stack_with_no_layer": -1.392}, "r2SCAN": {"vacuum_step_hafnia_less_silica_eV": 0.862, "slab_gap_eV": 2.431, "highest_filled_state_shares": {"Si": 0.0, "O": 0.67, "Hf": 0.01, "Hg": 0.29, "Cs": 0.03}, "lowest_empty_state_shares": {"Si": 0.05, "O": 0.49, "Hf": 0.03, "Hg": 0.39, "Cs": 0.03}, "threshold_shift_V": -2.488, "largest_force_left_eV_per_angstrom": 0.098, "dopants": {"Cs": {"effective_coordination_number": 4.29, "oxygen_bond_angstrom": 2.98, "share_of_its_oxygens_on_Si": 0.33, "share_of_its_oxygens_on_Hf": 0.6}, "Hg": {"effective_coordination_number": 2.13, "oxygen_bond_angstrom": 2.174, "share_of_its_oxygens_on_Si": 0.29, "share_of_its_oxygens_on_Hf": 0.57}}, "Si_O_Si_bridges": 47, "oxygens_on_one_Si": 2, "O_O_bonds": 1}, "structure_from_the_learned_potentials": {"cell_angstrom": [10.5, 10.5, 30.0], "elements": "Si Si O O Si O O Si O Si Si Si O O O O Si Si O O O O Si O O O O O Si O Si O O O O O Si O Si O Si O O O O O O O O O Si O Si Si Si Si O Si O O O O O Si Si O O O O O O Si O O O O O O Hf O O O O O Hf O O Hf O Hf O O Hf O O O Hf Hf O Hf Hf O O Hf O O O O Hf Hf O Hf Hf Hf O O O O Hf O O O O O O O Hf O Hf Hf O O Hf O O O O Hf Hf Hf O Hf O O O O Hg Cs O Cs Hg O Cs Hg O Hg O Cs", "tags": "10011110111001011101001010100101101010011100011111101000111000010011101011221221211222222111112112122221121222212121111222111111212221212121112211111111111111", "positions_angstrom": [[7.088, 4.221, 12.235], [10.06, 7.42, 6.399], [2.42, 7.739, 7.537], [3.653, 8.281, 9.924], [9.181, 0.89, 11.815], [0.59, 3.439, 9.544], [6.065, 5.94, 9.969], [6.4, 3.985, 6.945], [5.758, 10.463, 10.846], [2.281, 1.426, 12.148], [7.161, 1.493, 13.94], [7.18, 6.887, 6.093], [9.618, 8.591, 7.451], [3.914, 1.335, 12.175], [2.889, 2.609, 8.461], [0.67, 9.18, 9.679], [0.534, 3.394, 11.151], [7.354, 4.974, 9.58], [6.654, 5.325, 6.003], [0.086, 4.893, 11.621], [2.307, 5.9, 5.742], [6.117, 7.909, 5.362], [4.863, 5.471, 11.001], [0.992, 3.598, 6.936], [4.087, 4.346, 10.132], [8.722, 7.001, 5.533], [9.909, 7.431, 11.524], [6.251, 1.048, 8.509], [8.091, 9.01, 7.816], [5.599, 4.88, 12.338], [3.432, 8.661, 8.388], [1.892, 0.68, 10.722], [1.648, 0.828, 13.453], [0.709, 1.144, 8.383], [7.297, 3.764, 10.693], [4.889, 4.062, 7.515], [9.353, 5.922, 11.358], [2.571, 5.163, 8.216], [4.986, 8.916, 5.987], [1.793, 8.3, 11.887], [1.506, 0.045, 9.285], [10.034, 10.008, 11.808], [0.806, 8.001, 5.495], [0.138, 6.085, 7.16], [6.625, 2.439, 6.364], [5.929, 0.489, 13.492], [8.089, 1.045, 10.63], [8.198, 5.442, 12.458], [10.0, 2.275, 11.691], [8.715, 5.804, 9.88], [3.37, 8.119, 11.49], [2.778, 10.134, 8.38], [0.343, 8.743, 11.213], [1.266, 2.675, 8.27], [3.678, 4.028, 8.582], [6.469, 0.862, 6.884], [3.889, 6.583, 11.711], [4.961, 0.124, 12.233], [7.091, 3.009, 13.27], [7.447, 4.266, 8.145], [7.717, 10.283, 6.828], [4.834, 8.659, 7.593], [3.55, 8.438, 5.3], [6.932, 0.287, 9.796], [1.484, 5.181, 6.99], [7.299, 7.582, 7.578], [1.933, 3.029, 11.881], [7.706, 9.438, 9.317], [8.491, 0.842, 13.274], [5.354, 0.035, 5.96], [4.227, 9.153, 12.427], [2.321, 7.546, 5.922], [7.968, 9.91, 19.05], [1.812, 0.966, 16.621], [3.682, 4.406, 24.648], [6.127, 7.901, 24.696], [10.424, 4.094, 17.839], [6.447, 6.149, 22.884], [7.564, 0.901, 23.164], [8.06, 7.818, 20.814], [3.726, 6.146, 22.688], [0.596, 7.642, 17.213], [2.631, 7.884, 21.003], [8.98, 9.648, 22.687], [7.564, 4.4, 23.17], [8.934, 7.901, 24.645], [3.68, 0.902, 24.639], [2.315, 7.898, 23.166], [6.122, 0.896, 24.689], [9.654, 6.18, 17.475], [7.803, 2.621, 18.993], [2.509, 2.912, 18.993], [9.21, 9.843, 20.584], [5.234, 2.458, 18.852], [8.928, 0.903, 24.64], [7.794, 0.976, 21.086], [1.581, 7.89, 19.006], [10.228, 6.148, 24.273], [0.212, 8.886, 19.982], [2.315, 4.4, 23.17], [4.98, 9.646, 24.268], [6.446, 2.651, 22.882], [1.2, 9.649, 22.886], [6.427, 4.331, 18.908], [2.57, 4.451, 21.08], [6.126, 4.396, 24.7], [7.767, 4.373, 21.081], [8.974, 2.654, 22.688], [4.977, 6.147, 24.276], [2.312, 0.901, 23.168], [3.725, 2.657, 22.689], [9.104, 5.889, 20.625], [7.567, 7.898, 23.17], [3.832, 2.605, 20.492], [1.196, 6.148, 22.879], [10.222, 1.105, 20.106], [9.078, 5.396, 15.74], [1.016, 4.895, 17.224], [9.02, 2.67, 20.586], [8.932, 4.406, 24.646], [3.728, 9.646, 22.683], [1.195, 2.649, 22.878], [5.679, 6.362, 18.97], [5.215, 8.054, 20.75], [5.021, 4.393, 20.48], [10.352, 4.162, 20.63], [1.464, 4.557, 19.342], [8.232, 5.503, 18.866], [10.227, 9.648, 24.275], [4.152, 6.26, 20.54], [0.877, 7.896, 24.696], [0.871, 0.901, 24.697], [4.977, 2.649, 24.275], [6.201, 4.404, 16.995], [0.875, 4.397, 24.696], [5.13, 0.866, 20.826], [3.684, 7.9, 24.638], [3.876, 9.693, 20.515], [10.226, 2.649, 24.273], [6.699, 8.099, 19.2], [5.492, 9.713, 18.785], [6.484, 0.945, 19.393], [6.451, 9.647, 22.876], [8.974, 6.151, 22.687], [8.069, 7.676, 17.519], [2.804, 6.157, 19.004], [9.137, 9.295, 16.508], [3.727, 3.066, 16.292], [2.823, 9.414, 18.813], [3.85, 9.623, 16.183], [0.956, 0.989, 18.428], [2.644, 0.882, 21.037], [6.458, 6.62, 15.21], [0.286, 0.267, 15.139], [7.224, 1.654, 15.52], [8.119, 3.537, 16.039], [0.157, 6.329, 19.443], [1.13, 5.907, 14.352]]}, "structure_after_r2SCAN": {"cell_angstrom": [10.5, 10.5, 30.0], "elements": "Si Si O O Si O O Si O Si Si Si O O O O Si Si O O O O Si O O O O O Si O Si O O O O O Si O Si O Si O O O O O O O O O Si O Si Si Si Si O Si O O O O O Si Si O O O O O O Si O O O O O O Hf O O O O O Hf O O Hf O Hf O O Hf O O O Hf Hf O Hf Hf O O Hf O O O O Hf Hf O Hf Hf Hf O O O O Hf O O O O O O O Hf O Hf Hf O O Hf O O O O Hf Hf Hf O Hf O O O O Hg Cs O Cs Hg O Cs Hg O Hg O Cs", "tags": "10011110111001011101001010100101101010011100011111101000111000010011101011221221211222222111112112122221121222212121111222111111212221212121112211111111111111", "positions_angstrom": [[7.114, 4.188, 12.246], [10.06, 7.42, 6.399], [2.42, 7.739, 7.537], [3.671, 8.259, 9.906], [9.236, 0.886, 11.784], [0.602, 3.45, 9.537], [6.103, 5.916, 9.972], [6.4, 3.985, 6.945], [5.83, 10.468, 10.854], [2.358, 1.444, 12.104], [7.23, 1.458, 13.939], [7.18, 6.887, 6.093], [9.618, 8.591, 7.451], [3.988, 1.36, 12.096], [2.889, 2.609, 8.461], [0.697, 9.164, 9.661], [0.574, 3.401, 11.154], [7.388, 4.945, 9.601], [6.654, 5.325, 6.003], [0.135, 4.896, 11.626], [2.307, 5.9, 5.742], [6.117, 7.909, 5.362], [4.898, 5.455, 11.006], [0.992, 3.598, 6.936], [4.103, 4.355, 10.115], [8.722, 7.001, 5.533], [9.922, 7.426, 11.5], [6.251, 1.048, 8.509], [8.091, 9.01, 7.816], [5.615, 4.828, 12.328], [3.432, 8.661, 8.388], [1.939, 0.698, 10.684], [1.727, 0.83, 13.386], [0.709, 1.144, 8.383], [7.317, 3.73, 10.696], [4.889, 4.062, 7.515], [9.386, 5.904, 11.375], [2.571, 5.163, 8.216], [4.986, 8.916, 5.987], [1.828, 8.279, 11.856], [1.508, 0.044, 9.286], [10.09, 10.008, 11.77], [0.806, 8.001, 5.495], [0.138, 6.085, 7.16], [6.625, 2.439, 6.364], [5.96, 0.49, 13.492], [8.183, 1.05, 10.551], [8.218, 5.416, 12.447], [10.046, 2.278, 11.688], [8.758, 5.76, 9.884], [3.408, 8.112, 11.481], [2.778, 10.134, 8.38], [0.376, 8.723, 11.204], [1.266, 2.675, 8.27], [3.678, 4.028, 8.582], [6.469, 0.862, 6.884], [3.94, 6.584, 11.702], [5.007, 0.133, 12.227], [7.135, 2.976, 13.27], [7.447, 4.266, 8.145], [7.717, 10.283, 6.828], [4.834, 8.659, 7.593], [3.55, 8.438, 5.3], [6.976, 0.3, 9.794], [1.484, 5.181, 6.99], [7.299, 7.582, 7.578], [1.996, 3.042, 11.83], [7.706, 9.428, 9.306], [8.503, 0.792, 13.201], [5.354, 0.035, 5.96], [4.255, 9.171, 12.388], [2.321, 7.546, 5.922], [8.436, 9.74, 18.976], [2.231, 0.868, 16.508], [4.164, 4.246, 24.578], [6.61, 7.74, 24.626], [10.864, 3.925, 17.781], [6.929, 5.988, 22.814], [8.046, 0.741, 23.094], [8.533, 7.664, 20.756], [4.208, 5.985, 22.618], [1.02, 7.473, 17.124], [3.093, 7.72, 20.911], [9.463, 9.488, 22.617], [8.047, 4.24, 23.1], [9.417, 7.741, 24.575], [4.163, 0.741, 24.569], [2.798, 7.738, 23.096], [6.604, 0.736, 24.619], [10.093, 6.0, 17.419], [8.272, 2.458, 18.92], [2.959, 2.756, 18.923], [9.686, 9.683, 20.513], [5.689, 2.29, 18.794], [9.411, 0.743, 24.57], [8.271, 0.82, 21.01], [2.04, 7.728, 18.907], [10.711, 5.988, 24.203], [0.668, 8.721, 19.883], [2.798, 4.24, 23.1], [5.463, 9.486, 24.197], [6.928, 2.491, 22.812], [1.683, 9.489, 22.816], [6.886, 4.158, 18.887], [3.041, 4.309, 21.0], [6.608, 4.236, 24.629], [8.238, 4.205, 21.001], [9.457, 2.494, 22.618], [5.46, 5.987, 24.205], [2.794, 0.74, 23.098], [4.208, 2.496, 22.619], [9.572, 5.724, 20.563], [8.049, 7.738, 23.099], [4.291, 2.437, 20.423], [1.679, 5.988, 22.809], [10.693, 0.946, 20.023], [9.48, 5.216, 15.681], [1.442, 4.713, 17.152], [9.494, 2.507, 20.522], [9.415, 4.246, 24.575], [4.211, 9.486, 22.613], [1.678, 2.489, 22.808], [6.134, 6.195, 18.926], [5.681, 7.89, 20.707], [5.486, 4.226, 20.431], [10.817, 4.004, 20.571], [1.917, 4.399, 19.286], [8.686, 5.346, 18.812], [10.71, 9.488, 24.205], [4.599, 6.091, 20.472], [1.36, 7.736, 24.625], [1.354, 0.74, 24.627], [5.46, 2.489, 24.204], [6.623, 4.254, 16.973], [1.358, 4.236, 24.626], [5.602, 0.704, 20.768], [4.167, 7.739, 24.568], [4.33, 9.53, 20.443], [10.709, 2.489, 24.202], [7.142, 7.93, 19.196], [5.949, 9.551, 18.748], [6.95, 0.784, 19.34], [6.934, 9.487, 22.806], [9.457, 5.991, 22.617], [8.498, 7.491, 17.472], [3.261, 5.984, 18.915], [9.475, 9.156, 16.526], [4.076, 3.072, 16.265], [3.282, 9.248, 18.722], [4.433, 9.763, 16.206], [1.399, 0.868, 18.33], [3.115, 0.715, 20.953], [6.757, 6.504, 15.393], [0.584, 0.16, 15.182], [7.363, 1.58, 15.508], [8.481, 3.388, 15.984], [0.616, 6.168, 19.364], [1.52, 5.826, 14.369]]}, "run_times": ["melt and quench of 2 cells with the learned potential PET-MAD, 64 runs (158 atoms): 2,548 to 8,130 s each on 4 vCPUs (AMD EPYC, Intel Xeon).", "r²SCAN relaxation, 119 runs (158 atoms): 164 to 1,508 s each on 16 vCPUs (AMD EPYC, Intel Xeon).", "HSE06 single point, 3 runs (158 atoms): 474 to 675 s each on 16 vCPUs (AMD EPYC)."]}